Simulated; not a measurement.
{"formula": "KCeS2", "space_group": "R-3m", "property": "quasiparticle band gap", "method": {"name": "G₀W₀ from HSE06, without phonons or spin–orbit coupling", "program": "VASP 6.6.1", "known_error": "In our one test on a compound of trivalent cerium, Ce₂O₃, G₀W₀ lay 0.8 eV under the measured optical gap from r²SCAN, and 0.2 above it from HSE06."}, "notes": ["The least direct gap is taken within one spin.", "VASP gives the quasiparticle levels, in the ground state's magnetic order, and our own scripts extrapolate them in k-points and basis and interpolate them between k-points.", "Coordinates of k are in the reciprocal axes of the conventional cell.", "The remaining notes are on the crystal's structure and ground state.", "r²SCAN leaves the 4f electron of trivalent Ce at the Fermi level, which can make an insulator a metal. A partly filled 4f shell has several states in r²SCAN, and a calculation can end in one that is up to 0.1 eV per atom above the lowest.", "r²SCAN+rVV10 can choose the wrong magnetic order, or give one to a crystal that really has none."], "caution": "Some of these results are doubtful; see the notes after them.", "structure": {"cell": {"a": 4.219, "c": 21.747}, "sites": [["K", "3a", 0, 0, 0], ["Ce", "3b", 0, 0, 0.5], ["S", "6c", 0, 0, 0.2368]], "relaxed_in": "r²SCAN+rVV10", "starting_structure": "a calculated one from the Materials Project"}, "values": {"band_gap_eV": 2.06, "gap_type": "indirect, but nearly direct", "valence_top_at": "near k = (0.34, 0.32, 0.35)", "conduction_bottom_at": "zone-boundary point k = (0, 0.5, 1)", "least_direct_gap_eV": 2.09, "least_direct_gap_at": "zone-boundary point k = (0, 0.5, 1)", "numerical_error_eV": 0.07, "band_gap_with_spin_orbit_eV": null, "band_gap_in_HSE06_eV": 2.85, "distance_between_the_two_spins'_valence_tops_eV": 2.2, "distance_between_the_two_spins'_conduction_bottoms_eV": 0.13, "quasiparticle_weight_at_valence_top": 0.7, "quasiparticle_weight_at_conduction_bottom": 0.81}, "ground_state": {"method": "r²SCAN+rVV10", "program": "our DFT code", "energy_above_hull_meV_per_atom": 0, "band_gap_eV": 0.8, "magnetic_order": "ferromagnetic", "kind_of_order_is_decided_in_this_method": false}, "notes_on_the_results": {"notes": ["Both edges belong to the majority spin.", "Other k-points, in another valley or along a flat band, lie so near an edge in energy that whether the gap is direct is too close to tell.", "The valence top of the majority spin lies 2.20 eV above the other spin's, and the conduction bottom of the majority spin lies 0.13 eV below the other spin's. The two bottoms lie 0.17 eV apart in r²SCAN+rVV10 and 0.15 eV apart in HSE06.", "By their charge within the atoms' spheres, at the nearest k-points that were calculated, the states at the top are 97% Ce f, and those at the bottom 26% Ce d. Those at the other spin's bottom are 25% Ce d. At the bottom and the other spin's bottom, most of the charge lies between the spheres. At the k-points that were calculated, the lowest empty level with 35% or more of its charge in d orbitals lies 0.65 eV above the bottom. It has 36% in them, with most on Ce. In HSE06 that margin is 0.60 eV. The bands are mixed, so counting d levels from another share moves G₀W₀'s margin, to 0.00 eV from 30% and 3.28 eV from 50%. In these runs HSE06's own gap is 2.85 eV. The electrons' permittivity ε∞, in the RPA on HSE06's orbitals, is 4.0 on the finest mesh. The quasiparticles' weights Z are 0.70 at the top and 0.81 at the bottom.", "Convergence: meshes of 8 and 16 k-points, with the screening and the empty bands cut off at 100 eV, put the two edge states 2.14 eV apart. Extrapolating the mesh changes that by −0.01 eV, and extrapolating the basis by −0.06 eV. These steps are numerical, and only their sum is G₀W₀'s gap. The basis's effect was found on a coarse mesh, with cutoffs of up to 400 eV, and carried to these states by a fit on their orbitals. The gap's numerical error is about ±0.07 eV, mostly from the basis. The error of the conduction bottoms' distance is about ±0.07 eV.", "Spin–orbit coupling isn't added, since that is set up here only for d shells.", "Spin–orbit coupling on Ce could move the gap by tenths of an eV or more, either way. In our one test against measurement with Ce³⁺, G₀W₀ gave Ce₂O₃ a gap of 1.6 eV from r²SCAN and 2.6 from HSE06, where its optical gap is 2.4 (as listed by Petit et al., 2005, arXiv:cond-mat/0503667).", "The remaining notes are on the crystal's structure and ground state.", "The magnetic order is undecided, since the lowest states are too close to rank with confidence.", "The gap depends on the order: in r²SCAN+rVV10 and on the same k-points, another state, with opposed spins and no net moment, has a gap that is 0.07 eV wider."]}, "run_times": {"this_property": ["Our DFT code, r²SCAN+rVV10 single point with band energies (4 atoms, 512 k-points, bands at 2 k-points, spin-polarised): 48 s on 4 vCPUs (Intel Xeon).", "Our DFT code, HSE06 single point with band energies (4 atoms, 64 k-points, bands at 3 k-points, spin-polarised): 35 s on 16 vCPUs (AMD EPYC)."]}}